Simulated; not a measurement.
{"formula": "CaCo2Ga", "space_group": "Pmma", "property": "electric field gradients and quadrupole couplings", "method": {"name": "r²SCAN", "program": "dft", "known_error": "In our tests on 74 crystals, none a known magnet or with a U, 83 quadrupole couplings lay typically 10% from the measured ones, but small ones can be far off, and in four salts with nearly degenerate d orbitals Fe's Mössbauer splittings were mostly 1.6 to 3 times too large."}, "notes": ["The gradients are for atoms at rest. Vzz is the tensor's principal value of largest size. A coupling is the size of eQVzz/h, for the isotope's tabulated quadrupole moment Q (Stone, IAEA, INDC(NDS)-0833, 2021). A site's number counts its element's sites in the structure's order.", "The gradients are those of the magnetic state, whose order, uneven filling of the orbitals or slight distortion can give a site a gradient or an asymmetry that the structure's symmetry forbids. Where it makes a site's atoms differ, the largest is given. An NQR line leaves out the hyperfine field of that order, which would split it.", "The remaining notes are on the crystal's structure and ground state.", "r²SCAN puts the magnetic metals Cr, Fe and Co too low in energy beside many of their compounds, so one that has been made can seem unstable, most of all where that element is among its competing phases.", "r²SCAN can give a metal moments that are too large, or that the real one lacks, and can choose the wrong order."], "caution": "Some of these results are doubtful; see the notes after them.", "structure": {"cell": {"a": 4.952, "b": 3.931, "c": 6.985}, "sites": [["Ca", "2e", 0.25, 0, 0.3251], ["Co", "2b", 0, 0.5, 0], ["Co", "2e", 0.25, 0, 0.9161], ["Ga", "2f", 0.25, 0.5, 0.6807]], "relaxed_in": "r²SCAN", "starting_structure": "a calculated one from the Alexandria database"}, "values": {"sites": {"Ca": {"Vzz_1e21_V_per_m2": 1.11, "asymmetry": 0.97, "isotope": "43Ca", "quadrupole_coupling_size_MHz": 1.1, "highest_NQR_line_MHz": 0.211}, "Co1": {"Vzz_1e21_V_per_m2": 5.75, "asymmetry": 0.22, "isotope": "59Co", "quadrupole_coupling_size_MHz": 58.4, "highest_NQR_line_MHz": 12.4}, "Co2": {"Vzz_1e21_V_per_m2": 4.29, "asymmetry": 0.76, "isotope": "59Co", "quadrupole_coupling_size_MHz": 43.6, "highest_NQR_line_MHz": 8.76}, "Ga": {"Vzz_1e21_V_per_m2": 5.79, "asymmetry": 0.32, "Vzz_axis": "along a", "isotope": "69Ga", "quadrupole_coupling_size_MHz": 23.9, "highest_NQR_line_MHz": 12.2}}}, "ground_state": {"method": "r²SCAN", "program": "dft", "energy_above_hull_meV_per_atom": 71, "magnetic_order": "ferromagnetic"}, "notes_on_the_results": {"notes": ["By Löwdin's projections, Ga's p orbital along the axis of Vzz holds 0.79 electrons, and the two across it 0.89 each on average. These counts move charge from anions to cations, so they compare only between sites with like neighbours, and to about 0.03 electron. In our tests an imbalance of under 0.2 electron followed the gradient poorly.", "At Ca, Co1 and Co2, a coarser mesh of k-points may change the gradient by up to a quarter, or by 0.04 × 10²¹ V/m² where it is small.", "Where the asymmetry is near 1, Vzz's sign and axis say little."]}, "run_times": {"this_property": ["r²SCAN single point with electric field gradients, 2 runs (8 atoms, spin-polarised): 81 s (1,386 k-points) and 3.5 min (2,880 k-points) on 16 vCPUs (Intel Xeon).", "r²SCAN single point (8 atoms, 660 k-points, spin-polarised): 63 s on 16 vCPUs (Intel Xeon).", "Together these used 94 vCPU-minutes."]}}